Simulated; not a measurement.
{"material": "amorphous Si₈₅B₁₅ oxide", "family": "silicate glasses and oxynitrides", "design": {"base": "Si", "second": "B", "second_percent": 15, "third": null, "third_percent": 0, "fourth": null, "fourth_percent": 0, "nitrogen": 0}, "nominal_atomic_percent": {"B": 5.13, "O": 65.81, "Si": 29.06}, "method": "One cell of this glass, which learned potentials quenched from the melt and DFT then relaxed. One cell's values scatter about the glass's. Springs kept the hot anions from pairing. So fast a quench leaves more disorder than a real glass has, and the composition may really crystallise or unmix. VASP then calculated the cells in r²SCAN+rVV10 at one k-point, without spin. A cell counts as relaxed if no force is over 0.15 eV/Å. A learned potential proposes how the ions follow a strain or a field, and directions in which it slides are pinned. That can leave one cell's modulus a fifth too high. The moduli are Voigt's averages, an upper bound. Neighbours are counted within 1.32 times the cation's usual distance to its three nearest anions, and their means are over the cations. The mean bond length averages each kind of bond's median. The formation energy is from the elements' crystals and molecules, whose runs had their own cutoff and k-meshes, with no correction. The electrons' responses are plain r²SCAN's. The spectrum is of independent electrons on a finer mesh, with the empty bands raised by HSE06's shift. Tauc's line is fitted where α is 30,000 to 200,000 per cm, and no gap is given where it ends well below the cells' lowest transitions. The index is at 633 nm, from ε∞ in a finite field, with that spectrum's dispersion.", "check_against_measurements": {"summary": "Against measurements on dense films and bulk glasses of oxides and oxynitrides, this method's mean error, and its root-mean-square error in a change, were: density 1% low and 5% (45 cases); Young's modulus 18% low and 21% (29 cases); index 1% high and 3% (34 cases); dielectric constant κ 3% low and 37% (76 cases); Tauc gap 13% low and 23% (31 cases, and 1 with no value). Over amorphous materials of all sorts, they were 1% high and 2% for 50 bond lengths, and 1% high and 13% for 53 coordination numbers. No formation energy or thermal conductivity was compared.", "properties": {"density": {"bar": "met", "least_change_taken_as_resolved": "12%"}, "Young's modulus": {"bar": "missed, with an error in a change of 21% (23% among films), against a bar of 11% and 64% for predicting no change", "least_change_taken_as_resolved": "26%"}, "refractive index": {"bar": "missed, with an error in a change of 4.1% among films, against a bar of 3.5% and 19% for predicting no change", "least_change_taken_as_resolved": "7%"}, "dielectric constant κ": {"bar": "missed, with an error in a change of 37% (45% among films), against a bar of 15% and 90% for predicting no change", "least_change_taken_as_resolved": "57%"}, "Tauc gap": {"bar": "missed, with an error in a change of 23%, against a bar of 9% and 39% for predicting no change", "least_change_taken_as_resolved": "26%"}, "mean bond length": {"bar": "missed, with an error in a change of 2.7% among films, against a bar of 2% and 22% for predicting no change", "least_change_taken_as_resolved": "4%"}, "mean coordination number": {"bar": "missed, with an error in a change of 13% (15% among films), against a bar of 10% and 69% for predicting no change", "least_change_taken_as_resolved": "17%"}}}, "atoms_in_the_cell": {"B": 6, "O": 67, "Si": 29}, "density_g_per_cm3": 2.125, "youngs_modulus_gpa": 42.12, "mean_coordination": 3.8, "mean_bond_length_angstrom": 1.585, "formation_energy_ev_per_atom": -2.893, "static_dielectric_constant": 3.677, "refractive_index": 1.454, "tauc_gap_ev": 8.572, "bulk_modulus_gpa": 33.829, "shear_modulus_gpa": 16.294, "electronic_dielectric_constant": 2.094, "hse06_gap_between_levels_at_gamma_ev": 7.198, "failures": [], "structure_from_the_learned_potential": {"cubic_cell_side_angstrom": 11.519, "positions_angstrom": {"B": [[10.088, 8.579, 4.666], [3.316, 1.103, 0.61], [1.164, 3.557, 10.751], [9.182, 3.398, 7.825], [10.494, 11.02, 5.423], [9.977, 11.165, 1.389]], "O": [[2.895, 0.512, 4.408], [10.487, 9.873, 4.69], [0.502, 4.221, 9.76], [4.646, 7.49, 6.445], [2.417, 6.548, 10.914], [10.096, 5.97, 10.066], [6.98, 3.03, 11.044], [4.801, 5.211, 10.581], [5.597, 3.272, 8.825], [6.891, 0.996, 9.358], [10.357, 9.856, 1.575], [6.583, 9.124, 4.922], [3.045, 8.088, 1.465], [10.168, 4.344, 7.92], [2.171, 10.363, 2.475], [4.944, 4.906, 5.745], [9.528, 2.972, 11.383], [6.943, 6.594, 5.722], [9.138, 2.559, 6.756], [2.575, 7.627, 7.993], [5.811, 5.759, 8.042], [2.005, 8.138, 3.831], [8.993, 8.159, 5.355], [9.255, 9.375, 8.682], [1.419, 3.407, 3.19], [10.857, 2.68, 4.728], [0.61, 2.518, 11.426], [0.661, 0.921, 3.216], [3.591, 4.661, 3.572], [11.503, 11.215, 6.326], [8.112, 5.365, 11.518], [3.708, 0.93, 10.988], [10.853, 7.668, 3.968], [3.007, 9.643, 6.226], [10.758, 0.537, 0.692], [6.722, 11.478, 0.284], [10.662, 2.736, 2.123], [6.614, 10.338, 2.605], [0.781, 7.545, 6.055], [8.231, 2.539, 4.313], [6.651, 1.471, 2.47], [0.509, 7.772, 0.879], [0.44, 9.136, 8.005], [7.237, 8.503, 7.392], [8.924, 11.209, 10.475], [3.337, 4.892, 8.764], [4.458, 2.477, 4.993], [7.865, 7.401, 9.788], [4.265, 9.709, 8.211], [9.548, 0.453, 5.191], [4.118, 0.58, 6.759], [6.859, 9.857, 9.655], [10.963, 9.42, 10.653], [8.229, 3.288, 8.791], [1.176, 5.718, 4.273], [4.383, 9.269, 3.452], [9.423, 7.674, 0.405], [5.425, 11.47, 4.607], [11.018, 11.363, 8.884], [8.815, 0.113, 1.94], [6.08, 3.852, 3.556], [1.993, 11.309, 8.048], [2.432, 3.922, 11.088], [0.299, 6.404, 8.292], [2.94, 1.254, 1.858], [8.014, 3.643, 1.904], [1.903, 5.693, 1.795]], "Si": [[10.721, 2.168, 0.609], [0.824, 7.274, 4.494], [3.156, 5.2, 10.388], [0.508, 10.741, 7.78], [3.688, 8.501, 7.222], [8.845, 6.62, 10.826], [3.369, 10.819, 7.366], [7.77, 8.752, 8.886], [7.252, 2.857, 3.073], [1.001, 7.669, 7.626], [2.155, 0.359, 3.0], [11.01, 5.214, 8.998], [7.203, 0.094, 1.819], [10.061, 10.354, 9.696], [2.041, 4.888, 3.194], [2.931, 8.972, 2.823], [4.975, 4.753, 8.991], [10.716, 8.655, 0.534], [8.172, 3.781, 0.317], [9.444, 2.075, 5.259], [0.138, 2.46, 3.35], [5.585, 6.167, 6.49], [6.918, 2.607, 9.479], [5.729, 10.035, 3.915], [4.755, 3.967, 4.452], [4.257, 0.904, 5.178], [1.955, 7.035, 0.878], [7.295, 11.269, 10.314], [7.462, 8.132, 5.831]]}}, "structure_relaxed_by_dft": {"cubic_cell_side_angstrom": 11.509, "positions_angstrom": {"B": [[10.093, 8.568, 4.657], [3.335, 1.115, 0.595], [1.17, 3.545, 10.734], [9.168, 3.394, 7.822], [10.503, 11.011, 5.423], [9.959, 11.159, 1.397]], "O": [[2.894, 0.514, 4.395], [10.494, 9.861, 4.698], [0.512, 4.226, 9.753], [4.643, 7.485, 6.434], [2.4, 6.542, 10.905], [10.106, 5.979, 10.07], [6.962, 3.015, 11.033], [4.798, 5.213, 10.571], [5.574, 3.266, 8.812], [6.88, 0.989, 9.337], [10.326, 9.845, 1.593], [6.584, 9.105, 4.918], [3.046, 8.078, 1.462], [10.15, 4.343, 7.929], [2.156, 10.338, 2.484], [4.935, 4.897, 5.747], [9.517, 2.96, 11.354], [6.946, 6.58, 5.72], [9.133, 2.552, 6.753], [2.576, 7.626, 7.983], [5.808, 5.761, 8.038], [2.021, 8.104, 3.834], [9.0, 8.148, 5.353], [9.247, 9.379, 8.677], [1.419, 3.397, 3.174], [10.847, 2.684, 4.718], [0.611, 2.501, 11.398], [0.652, 0.913, 3.207], [3.588, 4.659, 3.566], [11.504, 11.214, 6.336], [8.104, 5.348, 11.492], [3.752, 0.997, 10.966], [10.854, 7.658, 3.947], [3.006, 9.65, 6.221], [10.745, 0.529, 0.689], [6.707, 11.475, 0.285], [10.656, 2.734, 2.105], [6.606, 10.332, 2.603], [0.776, 7.56, 6.049], [8.221, 2.533, 4.31], [6.626, 1.477, 2.473], [0.499, 7.767, 0.893], [0.44, 9.134, 8.015], [7.237, 8.492, 7.385], [8.908, 11.204, 10.476], [3.326, 4.898, 8.753], [4.468, 2.473, 4.967], [7.865, 7.392, 9.776], [4.276, 9.705, 8.202], [9.552, 0.452, 5.186], [4.111, 0.596, 6.754], [6.848, 9.845, 9.649], [10.94, 9.414, 10.66], [8.198, 3.288, 8.774], [1.174, 5.7, 4.285], [4.381, 9.256, 3.456], [9.403, 7.663, 0.419], [5.424, 11.448, 4.619], [11.012, 11.364, 8.894], [8.799, 0.134, 1.939], [6.085, 3.869, 3.552], [2.001, 11.303, 8.062], [2.438, 3.916, 11.08], [0.295, 6.4, 8.275], [2.937, 1.226, 1.84], [8.018, 3.626, 1.895], [1.895, 5.692, 1.799]], "Si": [[10.712, 2.158, 0.592], [0.824, 7.26, 4.493], [3.15, 5.201, 10.381], [0.513, 10.741, 7.789], [3.689, 8.501, 7.212], [8.839, 6.611, 10.82], [3.374, 10.821, 7.369], [7.766, 8.745, 8.879], [7.245, 2.859, 3.07], [0.998, 7.668, 7.621], [2.146, 0.349, 2.991], [11.005, 5.212, 8.995], [7.187, 0.102, 1.821], [10.051, 10.353, 9.698], [2.036, 4.88, 3.193], [2.932, 8.954, 2.826], [4.965, 4.752, 8.98], [10.694, 8.648, 0.553], [8.161, 3.766, 0.307], [9.438, 2.072, 5.255], [0.134, 2.456, 3.338], [5.583, 6.161, 6.482], [6.897, 2.6, 9.465], [5.73, 10.019, 3.915], [4.755, 3.969, 4.443], [4.255, 0.903, 5.169], [1.946, 7.033, 0.881], [7.279, 11.261, 10.306], [7.471, 8.119, 5.824]]}}, "run_times": ["melt and quench on the learned potential PET-MAD-S 1.6, 2 runs (102 atoms): 2,970 to 3,012 s each on 4 vCPUs (Intel Xeon).", "r²SCAN+rVV10 relaxation in VASP, 6 runs (97 to 102 atoms): 236 to 452 s each on 16 vCPUs (AMD EPYC, Intel Xeon).", "r²SCAN response to a field in VASP, 4 runs (97 to 102 atoms): 976 to 2,209 s each on 16 vCPUs (AMD EPYC).", "r²SCAN response to a field in VASP (again, by damped steps, as the Born charges had missed their sum rule), 4 runs (97 to 102 atoms): 1,609 to 3,538 s each on 16 vCPUs (AMD EPYC, Intel Xeon).", "r²SCAN+rVV10 force constants in VASP, 4 runs (97 to 102 atoms): 440 to 797 s each on 16 vCPUs (AMD EPYC, Intel Xeon).", "r²SCAN+rVV10 elastic constants in VASP, 6 runs (97 to 102 atoms): 804 to 1,221 s each on 16 vCPUs (AMD EPYC, Intel Xeon).", "HSE06 levels in VASP, 4 runs (97 to 102 atoms): 103 to 170 s each on 16 vCPUs (AMD EPYC, Intel Xeon).", "r²SCAN optical spectrum in VASP, 4 runs (97 to 102 atoms): 364 to 620 s each on 16 vCPUs (AMD EPYC).", "melt and quench on the learned potential PET-MAD-S 1.6 (with VASP's single points, to correct its pressure), 4 runs (97 to 102 atoms): 2,689 to 2,757 s each on 4 vCPUs (Intel Xeon)."]}